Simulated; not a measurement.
{"formula": "YRh2In", "space_group": "P4/mmm", "property": "electric field gradients and quadrupole couplings", "method": {"name": "r²SCAN", "program": "dft", "known_error": "In our tests on 74 crystals, 83 quadrupole couplings of various elements lay typically 10% from the measured ones, and within 25% four times in five, though small ones can be far off."}, "notes": ["The gradients are for atoms at rest. Vzz is the tensor's principal value of largest size. A coupling is the size of eQVzz/h, for the isotope's tabulated quadrupole moment Q (Stone, IAEA, INDC(NDS)-0833, 2021).", "Spin–orbit coupling is left out, which can move the gradients at and beside In. In our tests it moved some heavy elements' by next to nothing, and Bi's in Bi₂Se₃ by over half."], "caution": "Some of these results are doubtful; see the notes after them.", "values": {"sites": {"Y": {"Vzz_1e21_V_per_m2": 1.92, "asymmetry": 0.0}, "Rh": {"Vzz_1e21_V_per_m2": -5.78, "asymmetry": 0.16}, "In": {"Vzz_1e21_V_per_m2": 4.39, "asymmetry": 0.0, "Vzz_axis": "along c", "isotope": "115In", "quadrupole_coupling_size_MHz": 82.0, "highest_NQR_line_MHz": 13.7}}}, "structure": {"cell": {"a": 4.498, "c": 3.531}, "sites": [["Y", "1a", 0, 0, 0], ["Rh", "2e", 0, 0.5, 0.5], ["In", "1c", 0.5, 0.5, 0]], "relaxed_in": "r²SCAN", "starting_structure": "a calculated one from the Open Quantum Materials Database"}, "ground_state": {"method": "r²SCAN", "program": "dft", "energy_above_hull_meV_per_atom": 0, "magnetic_order": "none"}, "notes_on_the_results": {"notes": ["By Löwdin's projections, In's p orbital along the axis of Vzz holds 0.70 electrons, and the two across it 0.80 each on average. These counts move charge from anions to cations, so they compare only between sites with like neighbours, and to about 0.03 electron. In our tests an imbalance of under 0.2 electron followed the gradient poorly.", "At Y and Rh, a coarser mesh of k-points may change the gradient by up to a quarter, or by 0.04 × 10²¹ V/m² where it is small."]}, "run_times": {"this_property": ["r²SCAN single point with electric field gradients (4 atoms, 14,112 k-points): 17 s on 16 vCPUs (AMD EPYC).", "r²SCAN single point with electric field gradients (4 atoms, 5,184 k-points): 24 s on 4 vCPUs (AMD EPYC).", "r²SCAN single point (4 atoms, 2,904 k-points): 21 s on 4 vCPUs (AMD EPYC).", "Together these used 7.5 vCPU-minutes."]}}